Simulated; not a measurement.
{"formula": "Sc4SnC2Te", "space_group": "P-6m2", "property": "relaxed structure and formation energy", "method": {"name": "r²SCAN", "program": "dft", "known_error": "On alloys and other crystals with few anions or none in our tests, it missed measured formation enthalpies by 0.05 eV per atom and volumes by 1.5% on average. Its competing phases and elements may have used any of our builds. Put on one zero, their energies agreed within 0.13 meV per atom in nine of ten, but about one magnetic run in fifty ended in another state."}, "notes": ["A learned potential took the relaxation's first steps, and DFT finished it. No distortion of lower symmetry was looked for, except any that an order of spins or orbitals brings, so the crystal may be unstable against one.", "The values with spin–orbit coupling rest on a further run, with no atom moved. All the others leave it out.", "The hull is built from a list of measured and predicted phases of these elements, in the same method. Most of those were relaxed by a learned potential and then loosely by DFT, which in a few left the potential's cell as it was.", "In our tests the cohesive energies of 22 transition metals missed by 0.4 eV per atom on average, and a compound carries its elements' errors in proportion.", "The states at the Fermi level are averaged over about 0.1 eV.", "A label such as Sc1 counts that element's sites, in the structure's order.", "Our list of phases has no other structure of this formula, so none was compared."], "values": {"formation_energy_eV_per_atom": -0.884, "energy_above_hull_meV_per_atom": 35, "cohesive_energy_eV_per_atom": 5.49, "band_gap_eV": 0.0, "states_at_fermi_level_per_eV_per_atom": 0.42, "unenhanced_sommerfeld_coefficient_mJ_per_K2_per_mol_of_atoms": 1.0, "density_g_per_cm3": 5.12, "volume_Å3_per_atom": 18.26, "magnetic_order": "none", "formation_energy_with_spin_orbit_eV_per_atom": -0.883, "band_gap_with_spin_orbit_eV": 0.0, "states_at_fermi_level_with_spin_orbit_per_eV_per_atom": 0.43, "dimensions_of_bonding": 3, "is_polar": false, "nearest_neighbours_Å": {"Sc–C": 2.32, "Sc–Te": 2.97, "Sc–Sn": 3.15}, "neighbours": {"Sc1": "3 C at 2.32 Å, 3 Te at 2.97 Å and 9 Sc (3 at 3.12 and 6 at 3.47 Å) [ScC₃Te₃ octahedron, angles 72 to 97°]", "Sc2": "3 C at 2.34 Å, 9 Sc (3 at 3.12 and 6 at 3.47 Å) and 3 Sn at 3.15 Å", "Sn": "6 Sc at 3.15 Å and 6 Sn at 3.47 Å [anticuboctahedron]", "C": "6 Sc (3 at 2.32 and 3 at 2.34 Å)", "Te": "6 Sc at 2.97 Å and 6 Te at 3.47 Å"}, "lowest_mixture_of_other_formulas": [{"formula": "Sc3SnC", "space_group": "Pm-3m", "share_of_atoms": 0.625, "formation_energy_eV_per_atom": -0.898, "structure_is_from": "the Materials Project"}, {"formula": "Sc3Te4", "space_group": "Pbam", "share_of_atoms": 0.219, "formation_energy_eV_per_atom": -1.451, "structure_is_by_analogy": true}, {"formula": "C", "share_of_atoms": 0.083}, {"formula": "Sc3C4", "space_group": "P4/mnc", "share_of_atoms": 0.073, "formation_energy_eV_per_atom": -0.554, "structure_is_from": "the Materials Project"}], "energy_above_that_mixture_meV_per_atom": 35}, "structure": {"cell": {"a": 3.47, "c": 14.008}, "sites": [["Sc", "2g", 0, 0, 0.344], ["Sc", "2h", "1/3", "2/3", 0.1735], ["Sn", "1a", 0, 0, 0], ["C", "2i", "2/3", "1/3", 0.2604], ["Te", "1d", "1/3", "2/3", 0.5]], "relaxed_in": "r²SCAN", "before_relaxation": {"source": "a calculated one from the Open Quantum Materials Database", "space_group": "P-6m2", "cell": {"a": 3.456, "c": 14.167}, "sites": [["Sc", "2g", 0, 0, 0.3431], ["Sc", "2h", "1/3", "2/3", 0.1745], ["Sn", "1a", 0, 0, 0], ["C", "2i", "2/3", "1/3", 0.2603], ["Te", "1d", "1/3", "2/3", 0.5]]}}, "notes_on_the_results": {"notes": ["Through its 3 C and 3 Te, Sc1 shares a face with 1 Sc, edges with 9 Sc, and corners with 9 Sc (Sc–C/Te–Sc 141 to 179°). Through its 3 C, Sc2 shares edges with 3 Sc, and corners with 9 Sc (Sc–C–Sc 96 to 179°). That count leaves out Sn.", "The formation energy is relative to hcp Sc (ferromagnetic in r²SCAN, unlike the real metal; the moments lower that metal by about 40 meV per Sc atom), grey Sn, graphite and trigonal Te.", "No lower state came from starting with parallel spins."]}, "run_times": {"relaxation_and_ground_state": ["The learned potential PET-MAD, first guess at the structure, which DFT may not use (8 atoms): 15 s on 4 vCPUs (AMD EPYC).", "r²SCAN single point, 5 runs (8 atoms): from 9 s (300 k-points, light settings) to 21 s (784 k-points) on 4 vCPUs (AMD EPYC), summing to 78 s.", "r²SCAN relaxation (8 atoms, 363 k-points, 6 steps): 20 s on 4 vCPUs (AMD EPYC).", "r²SCAN single point with band energies (8 atoms, 363 k-points, bands at 144 k-points): 31 s on 4 vCPUs (AMD EPYC).", "r²SCAN single point with density of states (8 atoms, 162 k-points, 1,296-point k-mesh for the density of states): 21 s on 4 vCPUs (AMD EPYC).", "r²SCAN+SOC single point with density of states (8 atoms, 162 k-points, 1,296-point k-mesh for the density of states): 19 s on 16 vCPUs (AMD EPYC).", "Together these used 16 vCPU-minutes."]}}